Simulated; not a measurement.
{"formula": "CeFe4P12", "space_group": "Im-3", "property": "relaxed structure and ground state", "method": {"name": "PBEsol", "program": "VASP 6.6.1", "in_general": "The crystal is relaxed with density functional theory in VASP, a plane-wave PAW code, using PBEsol, a GGA functional, with spin. DFT starts from a learned potential's guess (PET-MAD or PET-OMat) where that lies near the starting structure, and from the starting structure too where the guess goes far. A few collinear magnetic orders are tried wherever a moment survives, and the relaxation keeps the starting symmetry unless such an order lowers it. All this is at 0 K, for perfectly ordered crystals, without zero-point energy, spin–orbit coupling, a Hubbard U or long-range dispersion forces. VASP gives the energies, forces and stresses, and our own optimiser moves the atoms and the cell, with the stress corrected for the finite cutoff."}, "notes": ["Ce's 4f electrons are in the valence. Functionals often place such levels poorly, and we haven't tested PBEsol on them."], "values": {"volume_Å3_per_atom": 13.45, "density_g_per_cm3": 5.34, "formation_energy_eV_per_atom": -0.787, "band_gap_eV": 0.46, "least_direct_gap_eV": 0.54, "magnetic_order": "none"}, "structure": {"cell": {"a": 7.704}, "sites": [["Ce", "2a", 0, 0, 0], ["Fe", "8c", 0.25, 0.25, 0.25], ["P", "24g", 0, 0.1527, 0.3502]], "relaxed_in": "PBEsol", "starting_structure": "a calculated one from the Materials Project", "before_relaxation": {"space_group": "Im-3", "cell": {"a": 7.751}, "sites": [["Ce", "2a", 0, 0, 0], ["Fe", "8c", 0.25, 0.25, 0.25], ["P", "24g", 0, 0.1509, 0.3515]]}}, "notes_on_the_results": {"notes": ["Relaxed CeFe₄P₁₂: space group Im-3, 17 atoms in the primitive cell, 13.45 Å³ per atom, 5.34 g/cm³", "Neighbours: Ce has 12 P at 2.94 Å and 8 Fe at 3.34 Å [distorted CeP₁₂ icosahedron]. Fe has 6 P at 2.21 Å and 2 Ce at 3.34 Å [FeP₆ octahedron, angles 83 to 97°]. P has 2 Fe at 2.21 Å, 2 P at 2.31 and 2.35 Å and 1 Ce at 2.94 Å. The shortest Fe–Fe distance is 3.85 Å.", "Formation energy: −0.787 eV per atom, from fcc Ce (space group Fm-3m), hcp Fe (space group P6_3/mmc, antiferromagnetic in PBEsol, unlike the real metal; PBEsol puts this form 36 meV per atom lower than bcc Fe) and black P (space group Cmce; measured enthalpies usually start from red P or else from white P, which lies higher).", "Magnetism: no moments. No lower state came from starting with parallel or opposed spins.", "Band gap (PBEsol): 0.46 eV, indirect, from Γ to N. The least direct gap is 0.54 eV, at Γ."]}, "run_times": {"this_calculation": ["VASP, PBEsol single point, 9 runs: from 2.5 min (17 atoms, 128 k-points) to 30 min (17 atoms, 108 k-points, spin-polarised, light settings) on 32 vCPUs, summing to 92 min.", "The learned potential PET-OMat, finite-difference Hessian to precondition DFT's relaxation (17 atoms): 11 s on 4 vCPUs (Intel Xeon).", "VASP, PBEsol relaxation (17 atoms, 4×4×4 k-mesh, 3 steps): 4.2 min on 32 vCPUs (AMD EPYC).", "VASP, PBEsol single point with band energies (17 atoms, 5×5×5 k-mesh, bands at 45 k-points): 3.8 min on 32 vCPUs (AMD EPYC).", "Together these used 54 vCPU-hours."]}}